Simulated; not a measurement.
{"formula": "Ca2Ag3ZnGa4", "space_group": "P-4m2", "property": "relaxed structure and formation energy", "method": {"name": "r²SCAN", "program": "dft", "known_error": "On alloys and other crystals with few anions or none in our tests, it missed measured formation enthalpies by 0.05 eV per atom and volumes by 1.5% on average. Its competing phases and elements may have used any of our builds. Put on one zero, their energies agreed within 0.13 meV per atom in nine of ten, but about one magnetic run in fifty ended in another state."}, "notes": ["A learned potential took the relaxation's first steps, and DFT finished it. No distortion of lower symmetry was looked for, except any that an order of spins or orbitals brings, so the crystal may be unstable against one.", "The hull is built from a list of measured and predicted phases of these elements, in the same method. Most of those were relaxed by a learned potential and then loosely by DFT, which in a few left the potential's cell as it was.", "In our tests the cohesive energies of 22 transition metals missed by 0.4 eV per atom on average, and a compound carries its elements' errors in proportion.", "The states at the Fermi level are averaged over about 0.1 eV.", "A label such as Ag1 counts that element's sites, in the structure's order.", "The formation energy is relative to fcc Ca, fcc Ag, hcp Zn and α-Ga.", "Our list of phases has no other structure of this formula, so none was compared."], "structure": {"cell": {"a": 4.249, "c": 11.171}, "sites": [["Ca", "2g", 0, 0.5, 0.2452], ["Ag", "1a", 0, 0, 0], ["Ag", "2g", 0, 0.5, 0.6402], ["Zn", "1b", 0.5, 0.5, 0], ["Ga", "1c", 0.5, 0.5, 0.5], ["Ga", "1d", 0, 0, 0.5], ["Ga", "2g", 0, 0.5, 0.8677]], "relaxed_in": "r²SCAN", "before_relaxation": {"source": "a calculated one from the Alexandria database", "space_group": "P-4m2", "cell": {"a": 4.253, "c": 11.494}, "sites": [["Ca", "2g", 0, 0.5, 0.2449], ["Ag", "1a", 0, 0, 0], ["Ag", "2g", 0, 0.5, 0.6431], ["Zn", "1b", 0.5, 0.5, 0], ["Ga", "1c", 0.5, 0.5, 0.5], ["Ga", "1d", 0, 0, 0.5], ["Ga", "2g", 0, 0.5, 0.8656]]}}, "values": {"formation_energy_eV_per_atom": -0.303, "energy_above_hull_meV_per_atom": 73, "cohesive_energy_eV_per_atom": 2.86, "band_gap_eV": 0.0, "states_at_fermi_level_per_eV_per_atom": 0.42, "unenhanced_sommerfeld_coefficient_mJ_per_K2_per_mol_of_atoms": 0.99, "density_g_per_cm3": 6.16, "volume_Å3_per_atom": 20.17, "magnetic_order": "none", "dimensions_of_bonding": 3, "is_polar": false, "nearest_neighbours_Å": {"Ag–Ga": 2.54, "Zn–Ga": 2.59, "Ca–Ga": 3.26}, "neighbours": {"Ca": "8 Ga (4 at 3.26 and 4 at 3.55 Å), 6 Ag (4 at 3.27 and 2 at 3.47 Å) and 2 Zn at 3.47 Å", "Ag1": "4 Ga at 2.59 Å, 4 Zn at 3.00 Å and 4 Ca at 3.47 Å [distorted cuboctahedron]", "Ag2": "5 Ga (1 at 2.54 and 4 at 2.64 Å) and 4 Ca at 3.27 Å", "Zn": "4 Ga at 2.59 Å, 4 Ag at 3.00 Å and 4 Ca at 3.47 Å [distorted cuboctahedron]", "Ga1 and Ga2": "4 Ag at 2.64 Å, 4 Ga at 3.00 Å and 4 Ca at 3.55 Å [distorted cuboctahedron]", "Ga3": "3 Ag (1 at 2.54 and 2 at 2.59 Å), 2 Zn at 2.59 Å and 4 Ca at 3.26 Å"}, "lowest_mixture_of_other_formulas": [{"formula": "Ca3Ag3Ga8", "space_group": "Immm", "share_of_atoms": 0.35, "formation_energy_eV_per_atom": -0.429, "structure_is_from": "OQMD"}, {"formula": "CaAg8Zn4", "space_group": "I4/mmm", "share_of_atoms": 0.325, "formation_energy_eV_per_atom": -0.14, "structure_is_from": "OQMD"}, {"formula": "CaGa2", "space_group": "P6_3/mmc", "share_of_atoms": 0.3, "formation_energy_eV_per_atom": -0.601, "structure_is_from": "the Materials Project"}, {"formula": "Ag", "share_of_atoms": 0.025}], "energy_above_that_mixture_meV_per_atom": 73}, "notes_on_the_results": {"notes": ["No lower state came from starting with parallel spins."]}, "run_times": {"relaxation_and_ground_state": ["The learned potential PET-MAD, first guess at the structure, which DFT may not use (10 atoms): 14 s on 4 vCPUs (AMD EPYC).", "r²SCAN single point, 5 runs (10 atoms): from 11 s (196 k-points, light settings) to 30 s (432 k-points) on 4 vCPUs (AMD EPYC), summing to 95 s.", "r²SCAN relaxation (10 atoms, 196 k-points, 5 steps): 14 s on 16 vCPUs (AMD EPYC).", "r²SCAN single point with band energies (10 atoms, 256 k-points, bands at 121 k-points): 18 s on 16 vCPUs (AMD EPYC).", "Together these used 16 vCPU-minutes."]}}